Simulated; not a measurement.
{"formula": "Nb(HPO3)2", "space_group": "P-1", "property": "magnetic ground state among collinear orders", "method": {"name": "r²SCAN+rVV10", "program": "dft", "known_error": "On insulators without a U in our tests, it told rightly whether a magnet has a net moment or is an antiferromagnet in 124 of 135, missed measured ordered moments by 0.4 μB on average, and gave an order to 9 of 22 that really have none. Its competing phases and elements may have used any of our builds. Put on one zero, their energies agreed within 0.13 meV per atom in nine of ten, but about one magnetic run in fifty ended in another state."}, "notes": ["The moments are spins alone, and a site's is that within a sphere whose radius is about 0.4 of its atom's shortest bond. That holds only a third to three quarters of a 4d or 5d ion's spin.", "Without a U, the gap in r²SCAN+rVV10 of a compound with moments on an open d shell can be several times too narrow."], "caution": "Some of these results are doubtful; see the notes after them.", "structure": {"cell": {"a": 5.22, "b": 5.242, "c": 5.506, "alpha": 90.08, "beta": 90.74, "gamma": 118.77}, "sites": [["Nb", "1a", 0, 0, 0], ["H", "2i", 0.3041, 0.6497, 0.4553], ["P", "2i", 0.3385, 0.6642, 0.707], ["O", "2i", 0.1241, 0.7631, 0.8042], ["O", "2i", 0.2618, 0.3632, 0.7972], ["O", "2i", 0.3467, 0.1067, 0.2389]], "relaxed_in": "r²SCAN+rVV10", "starting_structure": "a calculated one from the Alexandria database"}, "values": {"magnetic_order": "antiferromagnetic", "kind_of_order_is_decided_in_this_method": false, "net_moment_μB_per_formula_unit": 0.0, "site_moments_μB": {"Nb": [0.47, -0.47]}, "list_of_orders": [{"order": "parallel spins", "energy_meV_per_magnetic_atom": 0}, {"order": "the ground state's order (spins opposed in all of the Nb–Nb pairs at 5.22 Å and 2/3 at 5.39 Å)", "energy_meV_per_magnetic_atom": 0.3}, {"order": "spins opposed in all of the Nb–Nb pairs at 5.22 Å and none at 5.39 Å", "energy_meV_per_magnetic_atom": 1.0}, {"order": "spins opposed in none of the Nb–Nb pairs at 5.22 Å and 2/3 at 5.39 Å", "energy_meV_per_magnetic_atom": 3.5}]}, "ground_state": {"method": "r²SCAN+rVV10", "program": "dft", "energy_above_hull_meV_per_atom": 37}, "notes_on_the_results": {"notes": ["By their coarse meshes of k-points, the list's energies can be several meV off.", "The crystal's relaxation began in space group P-3m1 with 11 atoms in the primitive cell, and didn't keep that symmetry.", "The magnetic order is undecided, since the states that were compared may fill their orbitals differently. The values are for the one that ends lowest. Spins are parallel out to 5.22 Å, and opposed in all of the Nb–Nb pairs at 5.24 Å and in all at 5.33 Å. The spins form alternating (0 1 −1) layers, 3.5 Å apart.", "This is the lowest state found from 15 collinear starts. The list's distances and energies, per Nb, are from rougher runs with fewer k-points, on one structure from earlier in the search, far from the final one. With the two compared states relaxed and with the full k-points, this state lies 80 meV per Nb below parallel spins. In the list, the states at 0 and +1.0 are metals.", "This order ends lower than in the list, after a relaxation that strains the crystal by up to 5.4% and shifts atoms by up to 0.45 Å.", "The starting structure's symmetry leaves electrons in a partly filled degenerate level, so strains that split it were tried too, and led to this state. Parallel spins weren't found with it split alike, so the difference between the two isn't a coupling of spins alone."]}}